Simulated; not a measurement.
{"formula": "Ca2GeSe3", "space_group": "Immm", "property": "lattice thermal conductivity", "of": {"temperature_K": 300}, "method": {"name": "harmonic phonons by finite displacements in r²SCAN+rVV10", "program": "Our DFT code for the forces and phonopy 4.13 for the interpolation, with our own scripts for the force constants and sums", "known_error": "In our tests of r²SCAN, 11 of 136 crystals with a measured structure had an imaginary mode, and in 7 crystals whose lowest mode was at 20i to 73i cm⁻¹, VASP's lay within 9 cm⁻¹ of it."}, "notes": ["The remaining notes are on the crystal's structure and ground state.", "The gap in r²SCAN+rVV10 is typically 20 to 30% too narrow, by our tests."], "caution": "Some of these results are doubtful; see the notes after them.", "structure": {"cell": {"a": 4.121, "b": 5.812, "c": 12.395}, "sites": [["Ca", "4i", 0, 0, 0.3336], ["Ge", "2a", 0, 0, 0], ["Se", "2d", 0.5, 0, 0.5], ["Se", "4j", 0.5, 0, 0.1613]], "relaxed_in": "r²SCAN+rVV10", "starting_structure": "a calculated one from the Alexandria database"}, "values": {"conductivity_W_per_m_K": null}, "ground_state": {"method": "r²SCAN+rVV10", "program": "our DFT code", "energy_above_hull_meV_per_atom": 68, "magnetic_order": "none"}, "notes_on_the_results": {"notes": ["No conductivity was calculated, since the Boltzmann equation needs every phonon to be real.", "There are imaginary modes at 5 of the 5 wavevectors that were calculated. The lowest calculated mode is 119i cm⁻¹ at Γ. It has 52% of its kinetic energy on Ge and 48% on Se, and moves the atoms mostly along b. So the crystal would distort at 0 K, unless zero-point motion prevents it. Heat can make such a structure stable, which harmonic phonons can't show."]}, "run_times": {"this_property": ["Our DFT code, r²SCAN+rVV10 single point, 9 runs (6 atoms, 192 k-points): 14 to 30 s each on 4 vCPUs (AMD EPYC), summing to 3.8 min.", "Our DFT code, r²SCAN+rVV10 single point, 23 runs (12 atoms, 96 k-points): 10 to 16 s each on 16 vCPUs (AMD EPYC), summing to 5.2 min.", "Our DFT code, r²SCAN DFPT permittivity and Born charges with their ground state (6 atoms, 120 k-points, 540-point k-mesh for the density and further k-points of its own for the field's response): 34 s on 16 vCPUs (AMD EPYC).", "phonopy, phonon spectrum and thermal properties from given force constants (6 atoms): 3 s on 4 vCPUs (AMD EPYC).", "phonopy, phonon density of states from given force constants (6 atoms): 2 s on 4 vCPUs (AMD EPYC).", "Together these used 1.8 vCPU-hours."]}}